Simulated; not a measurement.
{"fragment": "AlH2Cl", "formula": "AlH2Cl", "face": "Ni(111)", "about": "Part of a network of reactions for the thermal atomic layer deposition of Ni on itself. The slab was cut from the crystal at rev-vdW-DF2's lattice (a = 3.497 Å), and is 6.1 Å thick, with its lowest 50% of atoms held. It's a magnet in rev-vdW-DF2, with up to 0.7 μB on an atom, and the learned potentials that proposed its structures take no spin. In rev-vdW-DF2's tests of this slab with Cl, CO and an adatom, a finer k-mesh than the energies' moved an energy of adsorption by up to 0.01 eV (0.8%), a wider cell (where the site was the same) by 0.007 eV (0.4%), and more held layers by 0.01 eV (0.6%), where the percentages are of those energies' mean size. r²SCAN+rVV10 makes the clean slab a stronger magnet than rev-vdW-DF2 does (0.81 μB an atom against 0.65), and can stand apart on it: counted from CH₄ and H₂, it puts a C atom 0.48 eV higher, against at most 0.13 on the pure metals without spin.", "method": "Plane-wave PAW DFT. rev-vdW-DF2 made the structures and vibrations, from starts that learned potentials proposed, and r²SCAN+rVV10, optB88-vdW and RPBE are single points on those structures. optB88-vdW is close kin to rev-vdW-DF2, so their agreement shows little, and RPBE has no dispersion, so it binds large fragments too weakly. A star marks what is adsorbed. Each fragment is alone in its cell on a clean face, where a film that grows is crowded and rough. Energies are electronic, with no zero-point energy unless they say so. The slab is Ni64, with its lowest 32 atoms held, in a cell of 0.85 nm² by 25 Å, with a dipole correction. Its k-mesh is 2×2 shifted for structures and 3×3 shifted for energies, which are extrapolated from a Gaussian smearing of 0.2 eV. Each energy had a search for lower electronic states. rev-vdW-DF2's also tested for a magnet, and the other methods have spin only where it found one. Free molecules and solids were relaxed in rev-vdW-DF2 too, in cells and meshes of their own, and each method has one cutoff for them and the slab. Atoms count as bonded within 1.22 times the sum of their covalent radii plus 0.1 Å, and hollows of different stacking aren't told apart. Wavenumbers are with the slab held still, so by the reduced mass the stretch of a bond to one of its atoms is too low, by up to about half where that atom is much the lighter.", "search": "The learned potential PET-MAD relaxed 40 starts, which were made by docking it at random sites. Another learned potential relaxed 96 more starts. DFT relaxed 4 of the proposed structures.", "known_errors": ["Against 9 binding energies of H, O and small molecules on Ru, Rh and Ir, derived from measurements, the mean absolute error was 0.33 eV (29% of the mean size) in rev-vdW-DF2, 0.49 (43%) in r²SCAN+rVV10, 0.33 (29%) in optB88-vdW and 0.29 (25%) in RPBE. In rev-vdW-DF2, all of them were too strong. RPBE's error is mostly that of NH₃ and two alkanes, which it binds too weakly or not at all. In rev-vdW-DF2, 7 differences between them of over 0.2 eV (0.61 on average) were 25% off, and 100% had the right sign. So rev-vdW-DF2 missed our pass mark (0.2 eV and 25%, with differences under 50% off and 85% right in sign). Trends between faces are barely tested. No measured case had a halogen, a precursor or a large ligand, or was on Mo or a compound.", "In all 26 whole reactions that were checked against tabulated enthalpies (of metal halides, carbonyls and RuO₄), all four methods put the way from the gaseous precursor to the film too far uphill, by a mean 1.6 to 1.9 eV a molecule (47% to 57% of the mean size). Their spread doesn't show this error, and how it's shared among the steps is unknown.", "A random 75 early fragments were searched again, about three times as hard and from another seed. In rev-vdW-DF2 that found a state over 0.1 eV lower (3% of a mean formation energy) in 6 of them, by at most 0.8 eV. The larger ones among them had had about 50 to 65 starts on PET-MAD, where later ones have 112."], "first_starts_that_became_something_else_on_PET-MAD": {"AlCl* + 2 H*": 23, "AlHCl* + H*": 7, "Al* + Cl* + 2 H*": 6, "AlH* + Cl* + H*": 4}, "outcome": "No minimum was found in which it stays whole. In rev-vdW-DF2 the lowest of its starts relaxed to AlCl* + 2 H*.", "run_times": ["a search for a fragment's poses with the learned potential PET-MAD (68 atoms): 183 s on 16 vCPUs (Intel Xeon).", "relaxations with a learned potential, and not DFT (68 atoms): 16 s on one shared H100.", "rev-vdW-DF2 relaxation of a slab, 5 runs (64 to 68 atoms): 78 to 1,387 s each on 16 vCPUs (AMD EPYC, Intel Xeon).", "rev-vdW-DF2 single point on a slab, with a search for lower electronic states, 2 runs (64 atoms): 123 to 237 s each on 16 vCPUs (AMD EPYC).", "r²SCAN+rVV10 single point on a slab, with a search for lower electronic states (64 atoms): 859 s on 16 vCPUs (AMD EPYC).", "optB88-vdW single point on a slab, with a search for lower electronic states (64 atoms): 463 s on 16 vCPUs (Intel Xeon).", "RPBE single point on a slab, with a search for lower electronic states (64 atoms): 187 s on 16 vCPUs (Intel Xeon)."]}